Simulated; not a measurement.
{"formula": "BaZnIn2Ge", "space_group": "Imm2", "property": "plasma frequency and Fermi velocity", "method": {"name": "r²SCAN", "program": "The DFT code and BoltzTraP2 26.3.1", "known_error": "In our tests on 28 metals, its plasma frequencies missed the measured ones by 13% in the median and were mostly too high, most of all in the magnets Fe and FeSn, at 1.7 and 2.6 times the measured."}, "notes": ["BoltzTraP2 interpolated the bands from 5267 irreducible k-points. The sums over the Fermi surface are at 300 K, without spin–orbit coupling. The plasma frequency is Drude's, unscreened. All electrons are taken to have one mean free path λ, which isn't calculated. Correlations that make electrons heavier are left out."], "values": {"plasma_frequency_eV": 3.39, "rms_fermi_velocity_1e5_m_per_s": 6.75, "resistivity_times_mean_free_path_1e-16_ohm_m2": 31.2, "lowest_plasma_frequency_eV": 2.71, "highest_plasma_frequency_eV": 4.03, "resistivity_times_mean_free_path_along_best_axis_1e-16_ohm_m2": 23.3, "resistivity_times_mean_free_path_along_worst_axis_1e-16_ohm_m2": 43.0}, "structure": {"cell": {"a": 4.755, "b": 4.848, "c": 11.329}, "sites": [["Ba", "2a", 0, 0, 0], ["Zn", "2b", 0, 0.5, 0.257], ["In", "2a", 0, 0, 0.6254], ["In", "2b", 0, 0.5, 0.7586], ["Ge", "2a", 0, 0, 0.3863]], "relaxed_in": "r²SCAN", "starting_structure": "a calculated one from the Alexandria database"}, "ground_state": {"method": "r²SCAN", "program": "dft", "energy_above_hull_meV_per_atom": 72, "magnetic_order": "none"}, "notes_on_the_results": {"notes": ["The plasma frequency is 4.03 eV along a, 3.31 along b and 2.71 along c, with a root mean square of 3.39. On their own k-mesh, these sums have 0.25 states per eV and atom at the Fermi level.", "The resistivity times λ is 23.3 × 10⁻¹⁶ Ω m² along a, 33.4 along b and 43.0 along c, with a harmonic mean of 31.2."]}, "run_times": {"this_property": ["r²SCAN single point with band energies, 2 runs (5 atoms, 320 k-points): 37 s (bands at 110 k-points) and 60 s (bands at 258 k-points) on 4 vCPUs (Intel Xeon).", "r²SCAN single point with band energies, 8 runs (5 atoms, 320 k-points): from 10 s (bands at 320 k-points) to 48 s (bands at 1,805 k-points) on 16 vCPUs, summing to 3.8 min.", "BoltzTraP2, band interpolation and Boltzmann transport, 4 runs (5 atoms): from 5 s (3 bands, 110 irreducible k-points) to 20 s (4 bands, 1,805 irreducible k-points) on 4 vCPUs (AMD EPYC), summing to 40 s.", "BoltzTraP2, band interpolation and Boltzmann transport (5 atoms, 4 bands, 5,267 irreducible k-points): 82 s on 32 vCPUs (Intel Xeon).", "Together these used 1.9 vCPU-hours."]}}